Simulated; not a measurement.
{"formula": "Rb3TlTh2S6", "space_group": "C2/m", "property": "refractive index and optical absorption", "method": {"name": "r²SCAN+rVV10 by independent particles, moved to HSE06's gap, without excitons, local fields, phonons or spin–orbit coupling", "program": "dft", "known_error": "In our tests on 54 crystals with direct gaps over 1.2 eV, it missed the refractive index measured below the gap by 3% on average, while Abbe numbers were about a quarter too high, and absorption near the edge was often only half the measured."}, "notes": ["If p, d or f levels of Tl form a band edge, spin–orbit coupling mixes them, which can brighten a weak or forbidden transition, though not one that parity forbids, and can shrink the spread between polarisations.", "The onsets share the error of HSE06's gap. In our tests on 150 semiconductors to which it gave 1 to 4 eV, HSE06 missed the measured gap by 0.3 eV on average, and was up to about 1 eV too narrow in ionic ones.", "Coordinates of k are in the reciprocal axes of the conventional cell.", "The remaining notes are on the crystal's structure and ground state.", "The gap in r²SCAN+rVV10 is typically 20 to 30% too narrow, by our tests."], "caution": "Some of these results are doubtful; see the notes after them.", "values": {"refractive_index_at_long_wavelengths": 2.23, "electronic_permittivity": 4.99, "refractive_index_at_589_nm": 2.37, "refractive_index_at_589_nm_by_polarisation": {"at 32° from c": 2.23, "along b": 2.39, "at 47° from a": 2.47}, "birefringence_at_long_wavelengths": 0.172, "birefringence_at_589_nm": 0.241, "abbe_number": null, "onset_of_direct_absorption_at_1_per_μm_eV": 3.0, "onset_above_band_gap_eV": 0.75, "onset_of_direct_absorption_at_10_per_μm_eV": 3.16, "direct_absorption_at_589_nm_per_μm": 0, "efficiency_of_an_ideal_solar_cell_0.5_μm_thick_by_direct_absorption_percent": 5.0}, "structure": {"cell": {"a": 19.424, "b": 4.252, "c": 9.165, "beta": 104.87}, "sites": [["Rb", "2a", 0, 0, 0], ["Rb", "4i", 0.3491, 0, 0.6647], ["Tl", "2c", 0, 0, 0.5], ["Th", "4i", 0.3332, 0, 0.1702], ["S", "4i", 0.1753, 0, 0.6361], ["S", "4i", 0.1791, 0, 0.0488], ["S", "4i", 0.4728, 0, 0.2393]], "relaxed_in": "r²SCAN+rVV10", "starting_structure": "a calculated one from the Alexandria database"}, "ground_state": {"method": "r²SCAN+rVV10", "program": "dft", "energy_above_hull_meV_per_atom": 31, "magnetic_order": "none"}, "notes_on_the_results": {"notes": ["Every transition is moved up by 0.43 eV, which makes the least direct gap 2.52 eV, as in HSE06. The band gap in HSE06 is 2.25 eV, and without phonons nothing is absorbed between the two.", "The transition across r²SCAN+rVV10's least direct gap, at a point near k = (0.83, 0, 0.08), is forbidden or nearly so: its Kane energy 2|p|²/m is under 0.01 eV. The first transition at that point whose mean Kane energy is 1 eV or more lies 1.54 eV higher.", "Direct absorption that is under 1 per μm, but can still matter in a thick piece, begins at the least direct gap of 2.52 eV.", "Some polarisation reaches 1 per μm at 2.64 eV, but from 2.65 to 2.87 eV none does, and only at 3.43 eV do they all. The first polarisation lies nearly perpendicular to the ab plane and the last at 23° from a, 76° apart. In between, the strongest absorption falls back to 0.55 per μm, at 2.74 eV.", "Up to 10 eV, the mean ε₂, smoothed by 0.1 eV, has peaks of 1.4 at 3.2 eV, 7.5 at 5.4 eV and 4.9 at 8.4 eV.", "The mean index rises by 0.1321 from 656 to 486 nm, for an Abbe number of 10.4, which doesn't count, since the crystal absorbs at or near those wavelengths.", "Sunlight (AM1.5G) offers 9.8 mA/cm² above the band gap of 2.25 eV, of which a film 500 nm thick on a mirror, with no reflection at its front, absorbs 2.9 by direct transitions. With only the radiative loss of a perfect absorber with that gap, a film's efficiency would be 5.0%.", "A weaker band lies below the main absorption, and the onset at 1 per μm may be either's."]}, "run_times": {"this_property": ["HSE06 single point with band energies (12 atoms, 36 k-points, bands at 7 k-points): 31 s on 16 vCPUs (Intel Xeon).", "r²SCAN+rVV10 single point with independent-particle optics (12 atoms, 60 k-points, 139 bands, k·p interpolation between the k-points): 1.9 min on 4 vCPUs (Intel Xeon).", "r²SCAN+rVV10 single point with independent-particle optics (12 atoms, 60 k-points, 1 k-point for the optics, 48 empty bands): 57 s on 4 vCPUs (Intel Xeon).", "Together these used 20 vCPU-minutes."]}}